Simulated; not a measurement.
{"fragment": "Al(N(CH3)2)3", "formula": "AlC6H18N3", "face": "Ni₂Al₃(10-11)", "about": "Part of a network of reactions for the thermal atomic layer deposition of Ni2Al3 on itself. The slab was cut from the crystal at rev-vdW-DF2's lattice (a = 4.023, c = 4.895 Å), and is 8.5 Å thick, with its lowest 56% of atoms held and Al outermost. In rev-vdW-DF2 it had the lowest surface energy of 27 endings of 9 low-index faces that aren't polar, each in its smallest cell, at chemical potentials midway between those of the film's equilibria with its two neighbouring solids. In rev-vdW-DF2's tests of this slab with Cl, CO and an adatom, a finer k-mesh than the energies' moved an energy of adsorption by up to 0.01 eV (0.9%), a wider cell (where the site was the same) by 0.01 eV (0.9%), and more held layers by 0.04 eV (2.9%), where the percentages are of those energies' mean size.", "method": "Plane-wave PAW DFT. rev-vdW-DF2 made the structures and vibrations, from starts that learned potentials proposed, and r²SCAN+rVV10, optB88-vdW and RPBE are single points on those structures. optB88-vdW is close kin to rev-vdW-DF2, so their agreement shows little, and RPBE has no dispersion, so it binds large fragments too weakly. A star marks what is adsorbed. Each fragment is alone in its cell on a clean face, where a film that grows is crowded and rough. Energies are electronic, with no zero-point energy unless they say so. The slab is Al96Ni48, with its lowest 80 atoms held, in a cell of 1.93 nm² by 27.5 Å, with a dipole correction. Its k-mesh is 2×2 shifted for structures and 3×3 for energies, which are extrapolated from a Gaussian smearing of 0.2 eV. Each energy had a search for lower electronic states. rev-vdW-DF2's also tested for a magnet, and the other methods have spin only where it found one. Free molecules and solids were relaxed in rev-vdW-DF2 too, in cells and meshes of their own, and each method has one cutoff for them and the slab. Atoms count as bonded within 1.22 times the sum of their covalent radii plus 0.1 Å, and hollows of different stacking aren't told apart. Wavenumbers are with the slab held still, so by the reduced mass the stretch of a bond to one of its atoms is too low, by up to about half where that atom is much the lighter.", "search": "The learned potential PET-MAD relaxed 112 starts, which were made by bringing the free molecule down onto the face, and as that could put its centre on the slab, 72 more that were docked. It then tried 96 changes to the lowest. Another learned potential relaxed 144 more starts. DFT relaxed 4 of the proposed structures.", "known_errors": ["Against 9 binding energies of H, O and small molecules on Ru, Rh and Ir, derived from measurements, the mean absolute error was 0.33 eV (29% of the mean size) in rev-vdW-DF2, 0.49 (43%) in r²SCAN+rVV10, 0.33 (29%) in optB88-vdW and 0.29 (25%) in RPBE. In rev-vdW-DF2, all of them were too strong. RPBE's error is mostly that of NH₃ and two alkanes, which it binds too weakly or not at all. In rev-vdW-DF2, 7 differences between them of over 0.2 eV (0.61 on average) were 25% off, and 100% had the right sign. So rev-vdW-DF2 missed our pass mark (0.2 eV and 25%, with differences under 50% off and 85% right in sign). Trends between faces are barely tested. No measured case had a halogen, a precursor or a large ligand, or was on Mo or a compound.", "In all 26 whole reactions that were checked against tabulated enthalpies (of metal halides, carbonyls and RuO₄), all four methods put the way from the gaseous precursor to the film too far uphill, by a mean 1.6 to 1.9 eV a molecule (47% to 57% of the mean size). Their spread doesn't show this error, and how it's shared among the steps is unknown.", "A random 75 early fragments were searched again, about three times as hard and from another seed. In rev-vdW-DF2 that found a state over 0.1 eV lower (3% of a mean formation energy) in 6 of them, by at most 0.8 eV. The larger ones among them had had about 50 to 65 starts on PET-MAD, where later ones have 112."], "adsorption_energy_eV": {"reaction": "Al(N(CH3)2)3(g) → Al(N(CH3)2)3*", "rev-vdW-DF2": -3.16, "r²SCAN+rVV10": -3.33, "optB88-vdW": -3.27, "RPBE": -1.57, "range": "1.76 eV, 62% of their mean size (0.17 eV without RPBE)", "signs": "agree"}, "formation_energy_eV": {"reaction": "Al(solid) + 6 CH4(g) + 3 NH3(g) → Al(N(CH3)2)3* + 7.5 H2(g)", "rev-vdW-DF2": 1.81, "r²SCAN+rVV10": 2.39, "optB88-vdW": 1.36, "RPBE": 4.88, "range": "3.52 eV, 135% of their mean size (1.03 eV without RPBE)", "signs": "agree"}, "desorption": {"about": "Whole, by detailed balance with an ideal gas, assuming that every collision sticks with no barrier, on 15 sites a nm². It may react sooner. The adsorbate's atoms vibrate harmonically on a rigid slab, with imaginary modes and those under 50 cm⁻¹ raised to that, which understates the entropy of what is loosely bound.", "°C": [200, 300, 400], "rev-vdW-DF2_zero_point_change_on_adsorbing_eV": 0.03, "free_energy_of_adsorption_at_10_Pa_eV": {"rev-vdW-DF2": [-1.65, -1.34, -1.04], "r²SCAN+rVV10": [-1.82, -1.51, -1.21], "optB88-vdW": [-1.76, -1.45, -1.15], "RPBE": [-0.06, 0.25, 0.55]}, "log10_rate_constant_per_s": {"rev-vdW-DF2": [-13.7, -8.0, -4.0], "r²SCAN+rVV10": [-15.5, -9.5, -5.3], "optB88-vdW": [-14.9, -9.0, -4.9], "RPBE": [3.2, 6.0, 7.9], "range": [18.7, 15.5, 13.2], "range_without_RPBE": [1.8, 1.5, 1.3]}}, "in_rev-vdW-DF2": {"bonded": "Al to 3 Al; N to 1 Al (×2)", "bonds_to_the_slab_Å": {"Al1–Al(s)": [2.54, 3.13, 3.14], "N6–Al(s)": [2.03], "N15–Al(s)": [2.03]}, "own_bonds_Å": {"Al1–N6": 2.02, "C2–N6": 1.48, "N6–C7": 1.49, "Al1–N15": 2.01, "C11–N15": 1.48, "N15–C16": 1.49, "Al1–N24": 1.82, "C20–N24": 1.45, "N24–C25": 1.45}, "bader_charge_e": "not given, as its basins were doubtful", "work_function_eV": {"clean": 3.88, "with_it": 3.56}, "largest_move_of_a_slab_atom_Å": 0.4, "wavenumbers_cm-1": "33 62 66 71 93 96 131 171 177 187 200 210 220 226 237 242 251 255 275 281 295 309 351 365 375 462 470 484 489 610 872 874 972 1005 1006 1056 1070 1073 1078 1079 1082 1122 1133 1135 1162 1191 1192 1251 1376 1378 1392 1401 1407 1408 1415 1417 1420 1422 1426 1428 1430 1439 1443 1448 1453 1469 2809 2816 2829 2840 2883 2887 2891 2895 2945 2947 2952 2955 2961 2966 2973 2976 3004 3016", "poses_and_their_eV_above_it_on_the_structures_mesh": [["Al to 3 Al; N to 1 Al (×2)", 0.0], ["Al to 3 Al; N to 1 Al (×2)", 0.22], ["Al to 4 Al; N to 1 Al (×2)", 0.48], ["Al to 3 Al and 1 Ni; N to 1 Al (×3)", 0.67]], "structure_Å": "Al1 0.00 0.00 2.41; C2 2.93 0.17 3.03; H3 3.16 -0.82 2.61; H4 3.86 0.76 2.98; H5 2.65 0.06 4.10; N6 1.84 0.82 2.28; C7 1.68 2.18 2.85; H8 1.52 2.13 3.94; H9 0.80 2.69 2.42; H10 2.58 2.79 2.65; C11 0.97 -2.78 3.02; H12 0.78 -3.87 2.94; H13 0.97 -2.51 4.09; H14 1.97 -2.59 2.61; N15 -0.06 -2.01 2.29; C16 -1.37 -2.39 2.86; H17 -1.39 -2.24 3.95; H18 -1.59 -3.46 2.65; H19 -2.18 -1.77 2.43; C20 -1.81 1.42 4.12; H21 -2.19 1.69 3.12; H22 -2.66 0.98 4.69; H23 -1.52 2.35 4.64; N24 -0.71 0.49 4.02; C25 -0.21 0.10 5.32; H26 -0.98 -0.40 5.94; H27 0.64 -0.59 5.23; H28 0.15 0.98 5.91; Al(s) -0.03 -2.29 0.27; Al(s) 2.11 0.91 0.27; Al(s) -0.86 0.58 0.10"}, "run_times": ["a search for a fragment's poses with the learned potential PET-MAD (172 atoms): 3,149 s on 16 vCPUs (AMD EPYC).", "relaxations with a learned potential, and not DFT (172 atoms): 47 s on one shared H100.", "rev-vdW-DF2 relaxation of a slab, 5 runs (144 to 172 atoms): 128 to 591 s each on 16 vCPUs (AMD EPYC, Intel Xeon).", "rev-vdW-DF2 single point on a slab, with a search for lower electronic states, 2 runs (144 atoms): 99 to 707 s each on 16 vCPUs (AMD EPYC, Intel Xeon).", "r²SCAN+rVV10 single point on a slab, with a search for lower electronic states, 2 runs (144 to 172 atoms): 380 to 446 s each on 16 vCPUs (Intel Xeon).", "optB88-vdW single point on a slab, with a search for lower electronic states, 2 runs (144 to 172 atoms): 102 to 178 s each on 16 vCPUs (AMD EPYC, Intel Xeon).", "RPBE single point on a slab, with a search for lower electronic states, 2 runs (144 to 172 atoms): 76 to 135 s each on 16 vCPUs (AMD EPYC, Intel Xeon).", "a run of the DFT code that needed more memory (172 atoms): 417 s on 16 vCPUs (Intel Xeon).", "rev-vdW-DF2 single point on a slab, with a search for lower electronic states (172 atoms): 451 s on 32 vCPUs (AMD EPYC).", "rev-vdW-DF2 force constants of an adsorbate by finite differences in the DFT code, 5 runs (172 atoms): 1,304 to 2,590 s each on 16 vCPUs (AMD EPYC, Intel Xeon)."]}